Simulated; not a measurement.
{"formula": "HgCd2O3", "space_group": "R-3m", "property": "barrier to an ion's migration", "of": {"ion": "Cd", "charge": 2, "mechanism": "interstitial", "path": "the easiest"}, "method": {"name": "HSE06 in a supercell, on paths from nudged elastic bands in the learned potential PET-MAD", "program": "The DFT code, with UPET 0.3.1 and ASE 3.30 for the paths", "known_error": "In our tests on 21 barriers of charged defects in insulators, nearly all of them vacancies, HSE06 missed the measured one by 0.16 eV on average and was too low in 17, where r²SCAN missed by 0.13 eV."}, "notes": ["The barrier is the least energy, above the lowest form of one isolated interstitial, at which the hops that were found join into an endless path. The energy to make the interstitial, its binding to other defects, and zero-point motion are left out.", "The potential's own figures and the hops' lengths come from structures that the learned potential PET-MAD relaxed and DFT didn't. The potential was trained on r²SCAN, and has no notion of charge.", "HSE06 samples the supercell's whole zone with a mesh of 4 k-points.", "Within one search, any second potential only recalculates the energies, with no atom moved, and its figures aren't given here.", "The search follows a limited number of forms and hops, and can miss a lower path.", "Fixed settings of the search for hops, unless a run says otherwise: BFGS relaxes the defect's forms to 0.015 eV/Å or for 150 steps, whichever comes first. Each hop is first relaxed halfway along, in up to 5 of the roomiest ways past the atoms in between. Only hops that may bear on a barrier, and a few more, get a band, by one of those ways. Another way gets one only if its middle lies below that band's top, so a lower way can be missed. A band starts with 5 to 9 images between its ends, and has springs of 1 eV/Å² and the improved tangent. FIRE moves it to 0.3 eV/Å or for 25 steps, and then, with its top image climbing and looser limits for the others, to 0.04 eV/Å or for 80 steps. A band that passes a resting place is split there. A top image that hasn't settled is then moved on its own, by BFGS. A hop is given up if its ends relax to other places, if over 0.12 eV/Å is left on its top image, or if an atom jumps over 2.2 Å between images. In a larger cell BFGS relaxes each form and saddle to 0.01 eV/Å or for 110 steps, with a saddle kept from moving along its unstable mode, or along its band if none is found. It counts as lost there if its fastest atom's distance to one of its 4 nearest neighbours changes by over 0.3 Å. Any band still running 120 minutes into the search is stopped, and so is any relaxation at 180 minutes.", "Fixed settings of the denser bands in PET-MAD: up to 12 hops that still have no saddle, and may decide the easiest path or the barrier that was asked for, get such bands from two starts, and keep the lower. Those have 7 to 35 images between their ends, whatever number the run has set, and springs of 5 eV/Å². FIRE moves them whole for up to 250 steps, and only then do their top images climb, by BFGS. They are given up 220 minutes into the search, and in this potential the search's other two limits on time are 180 minutes longer than usual.", "Fixed settings of DFT's correction of a hop: it takes up to 10 quasi-Newton steps, which start from the potential's force constants and move no atom over 0.2 Å. They end once the next is predicted to change the energy by under 0.02 eV, or 0.06 after the last that is allowed, and that change is added. A saddle whose first forces reach 0.15 eV/Å (rms) is also tested by a step off it, if any step is left. HSE06 takes its own such steps after the semilocal functional's, from that one's geometry and force constants wherever it has settled the cell.", "The values leave out spin–orbit coupling.", "The remaining notes are on the crystal's structure and ground state.", "The gap of an oxide of Zn, Cd, In or tetravalent Sn in r²SCAN is often half the real one."], "caution": "Some of these results are doubtful; see the notes after them.", "values": {"barrier_eV": 0.38, "path_crosses_the_crystal": "in the ab plane", "hops_calculated_in_DFT": [{"between": "form A and form B", "atoms_move_in_step": false, "atoms_move_by_Å": [2.42, 2.39, 1.26], "saddle_above_the_lowest_form_eV": 0.38}, {"between": "form B and form B", "atoms_move_by_Å": [2.02, 1.26, 1.26], "saddle_above_the_lowest_form_eV": 0.38}, {"between": "form A and form B", "atoms_move_by_Å": [1.86, 1.36], "saddle_above_the_lowest_form_eV": 0.38}, {"between": "form B and form B", "atoms_move_in_step": false, "atoms_move_by_Å": [4.06, 1.26, 1.26], "saddle_above_the_lowest_form_eV": 0.38}, {"between": "form B and form B", "atoms_move_in_step": false, "atoms_move_by_Å": [5.3, 1.26, 1.26], "saddle_above_the_lowest_form_eV": 0.38}, {"between": "form A and form A", "length_Å": 3.42, "direction": "along a", "saddle_above_the_lowest_form_eV": 0.38}], "energy_above_the_lowest_form_eV": {"form A": 0.0, "form B": 0.38}, "by_the_learned_potential_alone": {"barrier_without_size_correction_eV": null, "energies_along_the_limiting_hop_without_size_correction_eV": [0.01, 0.07, 0.18, 0.24, 0.29, 0.44, 0.45]}}, "structure": {"cell": {"a": 3.42, "c": 26.827}, "sites": [["Hg", "3a", 0, 0, 0], ["Cd", "6c", 0, 0, 0.2161], ["O", "3b", 0, 0, 0.5], ["O", "6c", 0, 0, 0.0736]], "relaxed_in": "r²SCAN", "starting_structure": "a calculated one from the Alexandria database"}, "ground_state": {"method": "r²SCAN", "program": "dft", "energy_above_hull_meV_per_atom": 7, "magnetic_order": "none"}, "notes_on_the_results": {"notes": ["The supercell has 96 atoms and repeats every 11.9 Å, with the crystal's lattice held. The interstitial is made by adding Cd²⁺, against a uniform background charge, so no polaron goes with it. The lattice is r²SCAN's, and HSE06's own could give another barrier. The potential has no notion of charge, so its own energies may be those of another charge.", "As the potential relaxes it in this supercell, without DFT, the interstitial can rest in several forms. Form A is at (0.33, 0.67, 0.27), with 4 O at 2.15 to 2.38 Å, 3 Hg at 2.91 Å and 3 Cd at 2.74 Å. Form B, which is 0.43 eV higher, is a pair of Cd atoms 2.62 Å apart, in place of one on a site of Cd.", "The barrier isn't corrected for the strain between the defect and its periodic copies, which is often worth 0.1 eV. The potential's correction, from a cell of 192 atoms (13.7 Å), wasn't applied, since not every form and saddle could be followed into that cell. The potential's own barrier is about the same in both cells, at 0.44 and 0.44 eV.", "In the potential the limiting hop only rises, with no saddle, so its top is the interstitial at its upper end.", "For comparison, r²SCAN by the DFT code puts the limiting saddle 0.36 eV above the same form of the interstitial, in the same supercell, where HSE06 has 0.38. r²SCAN's forces were already small for the interstitial and the saddle, which it left as the potential had relaxed them.", "On the interstitial as the potential had relaxed it, HSE06 found forces of 0.24 eV/Å (rms), and took 1 step, which moved atoms by up to 0.09 Å. On the saddle as the potential had relaxed it, HSE06 found forces of 0.24 eV/Å (rms), and took 1 step, which moved atoms by up to 0.05 Å.", "Of 28 candidate hops, the potential has a finished band for 18. The search dropped 7 of the 28 beforehand, for lying over about 5 eV halfway or for sliding to another resting place. With no correction for the cell's size, it has the limiting hop's top at 0.45 eV. The lowest hops that this calculation left to the potential are one from form A to form A, in which 2 atoms move together, by 2.43 and 2.42 Å, with its top at 0.81 eV; one from form A to form A, of 4.00 Å, at 1.19 eV by a path that bows 2.0 Å. Those with no finished band include one from form A to form B, in which 2 atoms move, by 3.37 and 1.26 Å, whose roughly relaxed middle lies at 1.08 eV.", "The potential's own barrier has no value, since the interstitial's forms shift against each other by 0.27 eV between supercells of 96 and 192 atoms. Taken as they stand, its energies give 0.44 eV in this supercell."]}, "run_times": {"this_property": ["HSE06 single point (6 atoms, 100 k-points): 9 s on 16 vCPUs (AMD EPYC).", "HSE06 single point, 20 runs (97 atoms, 4 k-points, charged cell): 60 s to 2.1 min each on 32 vCPUs (AMD EPYC), summing to 32 min.", "r²SCAN single point, 2 runs: 5 s (6 atoms, 100 k-points) and 41 s (97 atoms, 4 k-points, charged cell) on 4 vCPUs (AMD EPYC).", "r²SCAN single point, 7 runs (97 atoms, 4 k-points, charged cell): 19 to 32 s each on 16 vCPUs (AMD EPYC), summing to 2.8 min.", "The learned potential PET-MAD, relaxations and nudged elastic bands for an interstitial's hops, then single points of the smaller cell in PET-OMat (97 atoms, at least 18 paths, minima and saddles relaxed again with 193 atoms): 2.0 h on 16 vCPUs (AMD EPYC).", "The learned potential PET-MAD, finite-difference Hessian to precondition DFT's steps, 8 runs (97 atoms): 87 s to 2.1 min each on 4 vCPUs (AMD EPYC), summing to 14 min.", "Together these used 51 vCPU-hours."]}}